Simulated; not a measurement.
{"formula": "C12H16ClN5O2S", "space_group": "P-1", "property": "Bader charges", "method": {"name": "r²SCAN+rVV10, with Bader's analysis of the density", "program": "our DFT code", "known_error": "In our tests on over 100 crystals, our DFT code's and VASP's mean charges of an element differed by 0.01 e in the median, and by about 0.3 e at most, in perchlorates, where our DFT code's match a calculation with all the electrons."}, "notes": ["Sites are numbered by element in the order of the structure's list, and are given only where an element's atoms differ by 0.05 e or more.", "A Bader charge is not an oxidation state: in a salt it's usually smaller, and in an alloy it also counts how the atoms share the space.", "Our own script averages the atoms' charges, and gives any maximum of the density on a bond between two like atoms of a non-metal or metalloid to those atoms.", "The remaining notes are on the crystal's structure and ground state.", "In a crystal of molecules, the gap in r²SCAN+rVV10 was typically 35 to 45% narrower than by G₀W₀ in our tests."], "values": {"mean_charges_e": {"C": 0.32, "H": 0.18, "O": -1.27, "N": -0.92, "S": 1.26, "Cl": -0.76}, "charges_of_unlike_sites_e": {"C1": -0.01, "C2": -0.23, "C3": 1.1, "C4": -0.02, "C5": -0.03, "C6": -0.22, "C7": 0.57, "C8": 0.05, "C9": -0.03, "C10": -0.01, "C11": 1.0, "C12": 1.62, "H1": 0.08, "H2": 0.11, "H3": 0.08, "H4": 0.06, "H5": 0.1, "H6": 0.08, "H7": 0.08, "H8": 0.1, "H9": 0.53, "H10": 0.61, "H11": 0.59, "H12": 0.08, "H13": 0.09, "H14": 0.08, "H15": 0.09, "H16": 0.1, "O1": -1.34, "O2": -1.21, "N1": -0.71, "N2": -1.36, "N3": -0.87, "N4": -0.7, "N5": -0.97}, "mean_basin_volumes_Å3": {"C": 9.4, "H": 5.6, "O": 17.2, "N": 13.8, "S": 16.9, "Cl": 34.1}}, "structure": {"cell": {"a": 7.385, "b": 7.535, "c": 13.652, "alpha": 86.04, "beta": 74.1, "gamma": 83.92}, "sites": [["C", "2i", 0.0175, 0.4705, 0.3243], ["C", "2i", 0.0488, 0.7544, 0.9804], ["C", "2i", 0.1946, 0.5515, 0.3154], ["C", "2i", 0.2503, 0.127, 0.4209], ["C", "2i", 0.2648, 0.1598, 0.5165], ["C", "2i", 0.3905, 0.8318, 0.9916], ["C", "2i", 0.399, 0.1602, 0.3345], ["C", "2i", 0.4287, 0.2245, 0.528], ["C", "2i", 0.423, 0.7427, 0.5588], ["C", "2i", 0.4378, 0.7735, 0.6546], ["C", "2i", 0.4471, 0.2535, 0.6274], ["C", "2i", 0.4612, 0.6616, 0.2442], ["H", "2i", 0.0012, 0.8021, 0.0578], ["H", "2i", 0.0415, 0.3433, 0.0311], ["H", "2i", 0.0458, 0.3323, 0.3006], ["H", "2i", 0.0591, 0.4562, 0.726], ["H", "2i", 0.0508, 0.8638, 0.9234], ["H", "2i", 0.068, 0.5256, 0.5969], ["H", "2i", 0.1248, 0.0751, 0.4115], ["H", "2i", 0.1487, 0.1332, 0.5826], ["H", "2i", 0.2051, 0.1533, 0.7319], ["H", "2i", 0.2741, 0.0787, 0.2409], ["H", "2i", 0.305, 0.5556, 0.151], ["H", "2i", 0.295, 0.6961, 0.5499], ["H", "2i", 0.3108, 0.8759, 0.0671], ["H", "2i", 0.3223, 0.7521, 0.7218], ["H", "2i", 0.3875, 0.9381, 0.9335], ["H", "2i", 0.4638, 0.2166, 0.0114], ["O", "2i", 0.2745, 0.5095, 0.048], ["O", "2i", 0.3928, 0.1302, 0.2399], ["N", "2i", 0.2438, 0.6041, 0.3941], ["N", "2i", 0.3225, 0.5806, 0.2234], ["N", "2i", 0.3267, 0.2192, 0.7185], ["N", "2i", 0.378, 0.2712, 0.8007], ["N", "2i", 0.4126, 0.6725, 0.3478], ["S", "2i", 0.2838, 0.6487, 0.9605], ["Cl", "2i", 0.0365, 0.9725, 0.236]], "relaxed_in": "r²SCAN+rVV10", "starting_structure": "a measured one, of the deuterated compound, from the Crystallography Open Database"}, "ground_state": {"method": "r²SCAN+rVV10", "program": "our DFT code", "energy_above_hull_meV_per_atom": 244, "magnetic_order": "none"}, "run_times": {"this_property": ["Our DFT code, r²SCAN+rVV10 single point with Bader charges (74 atoms, 60 k-points): 86 s on 16 vCPUs (Intel Xeon)."]}}